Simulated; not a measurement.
{"formula": "SrMg2In2", "space_group": "I4/mmm", "property": "optical response and colour of a metal", "method": {"name": "r²SCAN", "program": "dft", "known_error": "In our tests on 21 metals, its reflectance near 633 nm missed the measured one by 4 percentage points in the median, but by 19 to 28 in copper, TiN and AuAl₂, and in an earlier test by 38 in VN."}, "notes": ["The spectrum is that of independent particles, without local fields or spin–orbit coupling. The free electrons' damping isn't calculated, but taken as 0.1 eV. The transitions between bands are smeared by 0.1 eV, and their lifetimes, which would smooth peaks and dips, are left out.", "A reflectance is a flat surface's at normal incidence, and the colour is that of its mirror reflection in daylight. They and ε are means over polarisations. The film is free-standing and has that mean ε, and the sunlight is AM1.5G. The sphere is far smaller than the wavelength, and a value for a range is a mean over photon energy. The dip is the lowest clear local minimum from 390 to 750 nm, and its place is only rough.", "The lowest plasmon is taken as the first energy at which ε₁ rises through zero with an ε₂ under 2, or under 5 if that zero is sharp. The strongest peak of energy loss can lie far higher. Over 8 eV ε₁ often grazes zero, so the plasmon can be many eV wide, and another zero could have counted. Its energy hasn't been tested against measurement."], "structure": {"cell": {"a": 4.699, "c": 12.736}, "sites": [["Sr", "2a", 0, 0, 0], ["Mg", "4d", 0, 0.5, 0.25], ["In", "4e", 0, 0, 0.3888]], "relaxed_in": "r²SCAN", "starting_structure": "a calculated one from the Materials Project"}, "values": {"unscreened_plasma_energy_of_free_electrons_eV": 4.9, "polarisation_of_plasmon_and_onset": "none, as they are those of the mean ε", "lowest_plasmon_eV": 10.84, "interband_onset_eV": null, "reflectance_percent": {"450 nm": 44, "550 nm": 60, "633 nm": 67, "650 nm": 67}, "permittivity_at_633_nm": {"ε1": -12, "ε2": 20}, "dip_in_reflectance": {"wavelength_nm": 470, "reflectance_percent": 41}, "interband_ε2": {"0.5 eV": 24, "0.75 eV": 16, "1 eV": 13, "1.25 eV": 11, "1.5 eV": 24, "2 eV": 18, "3 eV": 14, "5 eV": 3.0}, "plasmonic_quality_−ε1/ε2_at_633_nm": 0.6, "colour_CIELAB": {"L*": 82, "a*": 1, "b*": 14, "C*": 14}, "sunlight_absorbed_by_an_opaque_piece_percent": 41, "daylight_through_a_10_nm_film_percent": 30, "width_of_hyperbolic_range_eV": 0.0, "absorption_of_a_small_sphere_in_water_um2_per_um3": {"400 to 700 nm": 18, "700 to 1350 nm": 6.3}, "mean_interband_ε2_from_800_to_2500_nm": 16}, "ground_state": {"method": "r²SCAN", "program": "dft", "energy_above_hull_meV_per_atom": 0, "magnetic_order": "none"}, "notes_on_the_results": {"notes": ["The free electrons' plasma energy is 4.90 eV (4.9 across c and 5.0 along c). The mean ε₁ first rises through zero at 1.21 eV, but with an ε₂ of 12 that is too damped to count as a plasmon. The lowest zero that is sharp, or has little loss, is the plasmon at 10.84 eV.", "Up to 8 eV, the mean ε₂ of the transitions between bands has local peaks of 34 at 1.7 eV and 15 at 2.9 eV. It is already over 1 at 0.3 eV, the lowest energy that is looked at, so no onset is given. A clear window, in which it stays under 1 just above the plasmon, is looked for only where the plasmon lies under 5 eV.", "At 633 nm, depending on the polarisation, it reflects 66% across c and 70% along c, a contrast of 4 points.", "Between 0.5 and 5 eV, a small sphere of it in water absorbs with its most prominent peak at 2.53 eV, where its cross-section for each volume is 30 μm² per μm³ and ε is −2.1 + 7.4i for the polarisation that absorbs most. By 5 eV that cross-section has risen further, to 170. The sphere's plasmon needs ε₁ near −3.5 and a small ε₂.", "From 2.61 eV to 3.03 eV, ε₁ is negative for one polarisation and positive for another, and that is the widest of several such stretches. But to count as hyperbolic it has to be larger in size than ε₂ in both, and no such range is 0.05 eV wide. Within that stretch it comes nearest at 2.79 eV, where ε is 3.0 + 11i across c and −4.5 + 18i along c."]}, "run_times": {"this_property": ["r²SCAN single point with independent-particle optics (5 atoms, 512 k-points, 73 bands, k·p interpolation between the k-points): 49 s on 4 vCPUs (AMD EPYC)."]}}